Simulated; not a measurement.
{"formula": "NaLi2IrCl6", "space_group": "R3", "property": "electric field gradients and quadrupole couplings", "method": {"name": "r²SCAN", "program": "dft", "known_error": "These runs use's own PAW data, which differ from the ground state's."}, "notes": ["The gradients are for atoms at rest. Vzz is the tensor's principal value of largest size. A coupling is the size of eQVzz/h, for the isotope's tabulated quadrupole moment Q (Stone, IAEA, INDC(NDS)-0833, 2021). A site's number counts its element's sites in the structure's order.", "Spin–orbit coupling is left out, which can move the gradients at and beside Ir. In our tests it moved some heavy elements' by next to nothing, and Bi's in Bi₂Se₃ by over half.", "The remaining notes are on the crystal's structure and ground state.", "In our tests on compounds of Rh, Ir, Pd, Pt or Au with oxygen or a halogen, the gap in r²SCAN was typically 30 to 50% narrower than HSE06's, which may itself be too wide.", "With spin–orbit coupling a gap in r²SCAN is usually too narrow, so it needn't be nearer the real one than the gap without."], "values": {"sites": {"Na": {"Vzz_1e21_V_per_m2": 0.012, "asymmetry": 0.0, "isotope": "23Na", "quadrupole_coupling_size_MHz": 0.029, "highest_NQR_line_MHz": 0.015}, "Li1": {"Vzz_1e21_V_per_m2": 0.033, "asymmetry": 0.0, "isotope": "7Li", "quadrupole_coupling_size_MHz": 0.032, "highest_NQR_line_MHz": 0.016}, "Li2": {"Vzz_1e21_V_per_m2": 0.0}, "Ir": {"Vzz_1e21_V_per_m2": 0.35, "asymmetry": 0.0, "Vzz_axis": "along c", "isotope": "191Ir", "quadrupole_coupling_size_MHz": 6.9, "highest_NQR_line_MHz": 3.45}, "Cl1": {"Vzz_1e21_V_per_m2": 18.7, "asymmetry": 0.28, "isotope": "35Cl", "quadrupole_coupling_size_MHz": 36.9, "highest_NQR_line_MHz": 18.7}, "Cl2": {"Vzz_1e21_V_per_m2": 18.9, "asymmetry": 0.28, "isotope": "35Cl", "quadrupole_coupling_size_MHz": 37.3, "highest_NQR_line_MHz": 18.9}}}, "structure": {"cell": {"a": 6.354, "c": 17.605}, "sites": [["Na", "3a", 0, 0, 0], ["Li", "3a", 0, 0, 0.1896], ["Li", "3a", 0, 0, 0.7046], ["Ir", "3a", 0, 0, 0.5123], ["Cl", "9b", 0.0251, 0.3514, 0.1042], ["Cl", "9b", 0.0499, 0.6883, 0.2594]], "relaxed_in": "r²SCAN", "starting_structure": "a calculated one from the Alexandria database"}, "ground_state": {"method": "r²SCAN", "program": "dft", "energy_above_hull_meV_per_atom": 36, "magnetic_order": "none"}, "notes_on_the_results": {"notes": ["By Löwdin's projections in the DFT code, Ir's d orbitals hold 7.64 electrons, and dxy + dx²−y² − (dxz + dyz)/2 − dz² is +0.01, with z along the axis of Vzz. These counts move charge from anions to cations, so they compare only between sites with like neighbours, and to about 0.03 electron. A positive imbalance makes Vzz more positive, but uneven p orbitals, which aren't counted, often outweigh it.", "At Li2, Vzz is under 0.005 in size, and is counted as zero.", "The gradient at Ir is less sure than the known error says."]}, "run_times": {"this_property": ["r²SCAN single point with electric field gradients (10 atoms, 6×6×6 k-mesh): 17 s on 4 vCPUs (Intel Xeon).", "r²SCAN single point (10 atoms, 6×6×6 k-mesh): 30 s on 4 vCPUs (Intel Xeon).", "Together these used 3.1 vCPU-minutes."]}}